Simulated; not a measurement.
{"formula": "MnP", "space_group": "Pnma", "property": "optical response and colour of a metal", "method": {"name": "r²SCAN", "program": "dft", "known_error": "In our tests on 21 metals, its reflectance near 633 nm missed the measured one by 4 percentage points in the median, but by 19 to 28 in copper, TiN and AuAl₂, and in an earlier test by 38 in VN."}, "notes": ["The spectrum is that of independent particles, without local fields or spin–orbit coupling. The free electrons' damping isn't calculated, but taken as 0.1 eV. The transitions between bands are smeared by 0.1 eV, and their lifetimes, which would smooth peaks and dips, are left out.", "A reflectance is a flat surface's at normal incidence, and the colour is that of its mirror reflection in daylight. They and ε are means over polarisations. The film is free-standing and has that mean ε, and the sunlight is AM1.5G. The sphere is far smaller than the wavelength, and a value for a range is a mean over photon energy.", "These are the figures of the magnetic order that is given, and can change much with that order. The plasma energy and colour can be far off if the moments are false. Its magnetic order, with its orbitals, has less symmetry than the structure, and so adds to any difference between polarisations. Domains, or warmth, would average that part out.", "The lowest plasmon is taken as the first energy at which ε₁ rises through zero with an ε₂ under 2, or under 5 if that zero is sharp. The strongest peak of energy loss can lie far higher. Over 8 eV ε₁ often grazes zero, so the plasmon can be many eV wide, and another zero could have counted. Its energy hasn't been tested against measurement.", "The remaining notes are on the crystal's structure and ground state.", "r²SCAN can give a metal moments that are too large, or that the real one lacks, and can choose the wrong order."], "caution": "The crystal's structure or ground state is in some doubt; see the notes after the results.", "structure": {"cell": {"a": 5.223, "b": 3.216, "c": 5.877}, "sites": [["Mn", "4c", 0.0037, 0.25, 0.1969], ["P", "4c", 0.1868, 0.25, 0.57]], "relaxed_in": "r²SCAN", "starting_structure": "a measured one from the Crystallography Open Database"}, "values": {"unscreened_plasma_energy_of_free_electrons_eV": 2.57, "polarisation_of_plasmon_and_onset": "along b", "lowest_plasmon_eV": 22.1, "interband_onset_eV": null, "reflectance_percent": {"450 nm": 45, "550 nm": 49, "633 nm": 50, "650 nm": 49}, "permittivity_at_633_nm": {"ε1": 7.2, "ε2": 20}, "interband_ε2": {"0.5 eV": 47, "0.75 eV": 34, "1 eV": 29, "1.25 eV": 25, "1.5 eV": 21, "2 eV": 20, "3 eV": 14, "5 eV": 14}, "colour_CIELAB": {"L*": 75, "a*": 0, "b*": 4, "C*": 4}, "sunlight_absorbed_by_an_opaque_piece_percent": 49, "daylight_through_a_10_nm_film_percent": 24, "width_of_hyperbolic_range_eV": null, "absorption_of_a_small_sphere_in_water_um2_per_um3": {"400 to 700 nm": 12, "700 to 1350 nm": 5.1}, "mean_interband_ε2_from_800_to_2500_nm": 30}, "ground_state": {"method": "r²SCAN", "program": "dft", "energy_above_hull_meV_per_atom": 0, "magnetic_order": "antiferromagnetic"}, "notes_on_the_results": {"notes": ["The free electrons' plasma energy is 2.57 eV (2.4 along a, 2.8 along b and 2.5 along c). The plasmon is given for light polarised along b, where the crystal conducts best. That polarisation's ε₁ first rises through zero at 0.66 eV, but with an ε₂ of 45 that is too damped to count as a plasmon. The lowest zero that is sharp, or has little loss, is the plasmon at 22.10 eV.", "For light polarised along b, the ε₂ of the transitions between bands is already over 1 at 0.3 eV, the lowest energy that is looked at, so no onset is given. A clear window, in which it stays under 1 just above the plasmon, is looked for only where the plasmon lies under 5 eV.", "At 633 nm, depending on the polarisation, the reflectance runs from 47 to 53%, a contrast of 7 points by the unrounded values.", "The absorption of a small sphere of it in water has no strong, clear peak between 0.5 and 5 eV, but rises to 34 μm² per μm³ by 5 eV. The sphere's plasmon needs ε₁ near −3.5 and a small ε₂.", "From 5.40 eV to 6.07 eV, ε₁ is negative for one polarisation and positive for another, and that is the widest of several such stretches. But to count as hyperbolic it has to be larger in size than ε₂ in both, and no such range is 0.05 eV wide. Within that stretch it comes nearest at 5.71 eV, where ε is −1.3 + 14i along a, −0.33 + 13i along b and 1.1 + 13i along c.", "The order of its spins splits polarisations that the structure makes alike, so its contrast between polarisations and any hyperbolic range may owe something to that order, and aren't given as values.", "The remaining notes are on the crystal's structure and ground state.", "In its magnetic order, a distortion shifts atoms by up to 0.02 Å, which is averaged out in the structure that is given."]}, "run_times": {"this_property": ["r²SCAN single point with independent-particle optics (16 atoms, 450 k-points, 104 empty bands, spin-polarised): 30 min on 16 vCPUs (AMD EPYC)."]}}